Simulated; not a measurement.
{"formula": "C10H10Br2Cu2N2", "space_group": "P-1", "property": "band gap under pressure", "method": {"name": "r²SCAN+rVV10, from cells of slightly less and more volume with the shape and atoms relaxed, at 0 K", "program": "dft", "known_error": "In our tests of r²SCAN on nine mostly stiff crystals without moments, the gap's dE/d ln V was on average 1.0 eV from the measured one and its dE/dP 7 meV per GPa, though a soft crystal's error per GPa can be many times that."}, "notes": ["Its molecules, chains or layers are only weakly bound to one another, so the modulus, and any slope per GPa, is rough.", "The remaining notes are on the crystal's structure and ground state.", "r²SCAN binds monovalent Cu in halides too weakly against divalent Cu and the metal, by 0.3 to 0.5 eV for each Cu atom in our tests against measurement. So it makes the real CuCl, CuBr and CuI unstable, and halides with less Cu too stable.", "r²SCAN+rVV10 puts Cu's and Ag's filled d levels too high, so such a compound's gap is typically 0.6 to 1.1 eV too narrow, and can close."], "caution": "Some of these results are doubtful; see the notes after them.", "structure": {"cell": {"a": 7.953, "b": 8.91, "c": 9.222, "alpha": 118.73, "beta": 94.11, "gamma": 101.59}, "sites": [["N", "2i", 0.22, 0.0985, 0.3853], ["N", "2i", 0.2149, 0.0666, 0.6752], ["H", "2i", 0.0243, 0.3962, 0.5564], ["H", "2i", 0.02, 0.3722, 0.8021], ["H", "2i", 0.1694, 0.3819, 0.4158], ["H", "2i", 0.1491, 0.3202, 0.9278], ["H", "2i", 0.2477, 0.5036, 0.6382], ["H", "2i", 0.2448, 0.477, 0.8698], ["H", "2i", 0.3338, 0.8553, 0.1448], ["H", "2i", 0.3086, 0.7908, 0.6493], ["H", "2i", 0.4198, 0.6062, 0.1519], ["H", "2i", 0.4051, 0.5722, 0.4013], ["Cu", "2i", 0.1898, 0.1039, 0.1759], ["Cu", "2i", 0.2183, 0.0438, 0.8733], ["C", "2i", 0.1553, 0.3845, 0.5334], ["C", "2i", 0.1471, 0.3509, 0.8268], ["C", "2i", 0.1873, 0.2228, 0.5266], ["C", "2i", 0.184, 0.2067, 0.6727], ["C", "2i", 0.266, 0.96, 0.3899], ["C", "2i", 0.2613, 0.9428, 0.5347], ["C", "2i", 0.3241, 0.8369, 0.2522], ["C", "2i", 0.3102, 0.8004, 0.5363], ["C", "2i", 0.3727, 0.6996, 0.2572], ["C", "2i", 0.3648, 0.6806, 0.3995], ["Br", "2i", 0.064, 0.7937, 0.8921], ["Br", "2i", 0.449, 0.2459, 0.1146]], "relaxed_in": "r²SCAN+rVV10", "starting_structure": "a measured one from the Crystallography Open Database"}, "values": {"gap_slope_with_pressure_meV_per_GPa": 7.9, "gap_slope_with_log_volume_eV": -0.13, "least_direct_gap_slope_with_log_volume_eV": -0.21, "hydrostatic_bulk_modulus_GPa": 16.3}, "ground_state": {"method": "r²SCAN+rVV10", "program": "dft", "energy_above_hull_meV_per_atom": 198, "band_gap_eV": 0.97, "magnetic_order": "none"}, "notes_on_the_results": {"notes": ["With 2% less and more volume (steps of 0.02 in ln V), and the shape and atoms relaxed, the pressure changes by +0.36 and −0.30 GPa, which is a bulk modulus of 16.3 GPa. Each 1% of volume changes a by 0.52%, b by 0.29% and c by 0.06%, and the angles too.", "The r²SCAN+rVV10 gap changes by +3 meV when squeezed and by −2 meV when stretched, so dE/d ln V is −0.13 eV and dE/dP is 7.9 meV per GPa.", "The least direct gap changes by +5 meV when squeezed and by −4 meV when stretched, so its dE/d ln V is −0.21 eV and its dE/dP is 13.2 meV per GPa.", "A slope of under 1 eV in the volume is within the method's error, so even its sign is unsure.", "The remaining notes are on the crystal's structure and ground state.", "Its volume ends 5% smaller than in the measured structure from which it began. The calculation leaves out thermal and zero-point expansion."]}, "run_times": {"this_property": ["r²SCAN+rVV10 relaxation in a fixed cell, 11 runs (52 atoms, 80 k-points): from 27 s (1 step) to 2.0 min (9 steps) on 16 vCPUs (AMD EPYC), summing to 16 min.", "r²SCAN+rVV10 single point with band energies, 3 runs (52 atoms, 48 k-points): from 25 s to 29 s (both of those: bands at 66 k-points) on 16 vCPUs (AMD EPYC), summing to 82 s.", "Together these used 4.6 vCPU-hours."]}}